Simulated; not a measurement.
{"title": "Sn dissolved in HfB₂", "series": ["Guests in HfB₂, between the sites", "Guests in HfB₂, on the B site", "Guests in HfB₂, on the Hf site", "Sn in conducting borides, oxides and phosphides, between the sites", "Sn in conducting borides, oxides and phosphides, on a metal's site", "Sn in conducting borides, oxides and phosphides, on a non-metal's site"], "method": "Plane-wave PAW DFT in our DFT code, in a neutral periodic cell of the ideal crystal, of fixed size, at 0 K, with no zero-point energy or spin–orbit coupling. The learned potential PET-OMat-S 1.0 proposed starting structures, and gives none of the values. r²SCAN relaxed them with quicker settings: a 2×2×2 k-mesh, a smearing of 0.2 eV, coarser grids, larger cores for a host's late metals, and plane waves that fade out around 390 eV. r²SCAN's energies are single points at those structures, on a 5×5×5 mesh (interpolated from a coarser one) with that cutoff at 390 eV and a search for lower electronic and magnetic states, and are extrapolated from a smearing of 0.1 eV to none. PBEsol, RPBE and optB86b-vdW gave single points on the coarse mesh, with spin only where r²SCAN has moments and with those structures stretched to each one's own lattice, and take r²SCAN's correction for the mesh.", "definitions": "A solution energy is that of putting one guest atom in the crystal, and is positive where that costs energy. The guest comes from white (β) Sn. A removed host atom goes to a reservoir at either of two limits. Each is where the host meets that pure element (hexagonal close-packed Hf; α-rhombohedral B) or, if that comes first, where the other element's vacancies cost nothing. Each method has its own limits, which are named as in r²SCAN. These are outer bounds, which ignore antisites, the host's other compounds and any that the guest would form. A relaxation volume is by how much the defect would swell the crystal at a fixed shape (which the bulk modulus also assumes), from the cell's pressure. The strain energy is roughly what that swelling would take off the solution energy, and hasn't been taken off. A route's highest saddle includes the making of any vacancy, and so is its activation energy in equilibrium, along its easiest direction. Routes and sites that aren't listed aren't compared, and may be lower.", "known_errors": "These solution energies haven't been checked against measurements. Interstitials' barriers in compounds haven't been checked against measurements. In compounds, activation energies were on average 51% off the measured ones, and 9 of 10 were too high. That misses our mark for the values. In tests, a final mesh 1.6 times as dense moved 9 solution energies by 0.03 eV on average (0.9% of their size, and 0.06 eV at most). Cells of twice the size moved 15 solution energies by 0.05 eV on average (1.4% of their size, and 0.19 eV at most). VASP in our DFT code's place moved 9 solution energies by 0.01 eV on average (0.3% of their size, and 0.03 eV at most).", "doubts": ["Some of these results are doubtful; see the notes after them."], "host": {"name": "HfB₂", "structure": "AlB₂ type", "space_group": "P6/mmm (191)", "r²SCAN lattice constants, Å": [3.137, 3.137, 3.479], "r²SCAN bulk modulus, GPa": 258, "supercell": "192 sites, at least 12.55 Å from their images", "formation energy, eV per atom": {"r²SCAN": -1.07, "PBEsol": -1.08, "RPBE": -0.98, "optB86b-vdW": -1.04}, "r²SCAN mean Bader charges, e": {"Hf": 1.7, "B": -0.85}, "r²SCAN chemical potentials, in eV from the pure elements'": {"Hf-rich": {"Hf": 0.0, "B": -1.6}, "B-rich": {"Hf": -3.21, "B": 0.0}}}, "sites": {"on the Hf site": {"solution energy, eV": {"against pure Hf": {"r²SCAN": 7.28, "PBEsol": 7.06, "RPBE": 6.87, "optB86b-vdW": 7.06}, "Hf-rich": {"r²SCAN": 7.28, "PBEsol": 7.06, "RPBE": 6.87, "optB86b-vdW": 7.06}, "B-rich": {"r²SCAN": 4.07, "PBEsol": 3.83, "RPBE": 3.93, "optB86b-vdW": 3.93}}, "agreement": "r²SCAN, PBEsol, RPBE and optB86b-vdW put its value against pure Hf from 6.87 to 7.28 eV, a spread of 6% of r²SCAN's value.", "in r²SCAN": {"guest's nearest atoms' distances, Å": {"B": [2.56, 2.56, 2.56, 2.56, 2.57, 2.57, 2.57, 2.57, 2.57, 2.57, 2.57, 2.57], "Hf": [3.11, 3.11, 3.11, 3.11, 3.11, 3.11]}, "guest's Bader charge, e": 1.13, "guest's Bader volume, Å³": 13.5, "guest's moment, μB": 0.0, "relaxation volume, Å³": 2.7, "those distances in the perfect crystal, Å": {"B": [2.51, 2.51, 2.51, 2.51, 2.51, 2.51, 2.51, 2.51, 2.51, 2.51, 2.51, 2.51], "Hf": [3.14, 3.14, 3.14, 3.14, 3.14, 3.14]}, "guest's distance from the site, Å": 0.0, "largest move of a host atom, Å": 0.07, "strain energy of the fixed cell, eV": 0.0, "atoms around the guest (x y z from it, Å)": "B -1.58 -0.91 1.80; B -1.58 -0.91 -1.81; B 0.00 -1.82 1.81; B -1.58 0.91 1.81; B -1.58 0.91 -1.81; B 1.58 0.91 -1.81; B 1.58 -0.91 1.81; B 1.58 0.91 1.81; B 0.00 1.82 1.81; B 0.00 -1.82 -1.81; B 1.58 -0.91 -1.81; B 0.00 1.82 -1.81; Hf -1.56 -2.69 0.00; Hf 1.56 -2.69 0.00; Hf -3.11 0.00 0.00; Hf -1.55 2.69 0.00; Hf 1.56 2.69 0.00; Hf 3.11 0.00 0.00"}}, "on the B site": {"solution energy, eV": {"against pure B": {"r²SCAN": 8.12, "PBEsol": 7.93, "RPBE": 7.95, "optB86b-vdW": 7.93}, "Hf-rich": {"r²SCAN": 6.52, "PBEsol": 6.31, "RPBE": 6.48, "optB86b-vdW": 6.37}, "B-rich": {"r²SCAN": 8.12, "PBEsol": 7.93, "RPBE": 7.95, "optB86b-vdW": 7.93}}, "agreement": "r²SCAN, PBEsol, RPBE and optB86b-vdW put its value against pure B from 7.93 to 8.12 eV, a spread of 2% of r²SCAN's value.", "in r²SCAN": {"guest's nearest atoms' distances, Å": {"B": [2.09, 2.09, 2.09], "Hf": [2.65, 2.65, 2.65, 2.65, 2.65, 2.65]}, "guest's Bader charge, e": -0.58, "guest's Bader volume, Å³": 16.2, "guest's moment, μB": 0.0, "relaxation volume, Å³": 19.5, "those distances in the perfect crystal, Å": {"B": [1.81, 1.81, 1.81]}, "guest's distance from the site, Å": 0.0, "largest move of a host atom, Å": 0.28, "strain energy of the fixed cell, eV": 0.16, "atoms around the guest (x y z from it, Å)": "B -1.81 -1.05 0.00; B 0.00 2.09 0.00; B 1.81 -1.05 0.00; Hf 1.65 0.95 1.84; Hf -1.65 0.95 -1.84; Hf -1.65 0.95 1.84; Hf 1.65 0.95 -1.84; Hf 0.00 -1.91 1.84; Hf 0.00 -1.91 -1.84; B 3.19 -0.01 0.00; B 1.59 2.77 0.00; B -1.59 2.77 0.00; B 1.60 -2.76 0.00; B -3.19 -0.01 0.00; B -1.60 -2.76 0.00"}}, "added, as an interstitial": {"solution energy, eV": {"r²SCAN": 13.89, "PBEsol": 13.65, "RPBE": 13.37, "optB86b-vdW": 13.47}, "agreement": "r²SCAN, PBEsol, RPBE and optB86b-vdW put it from 13.37 to 13.89 eV, a spread of 4% of r²SCAN's value.", "in r²SCAN": {"form": "The guest is on a site of B, 0.01 Å from its centre. Empty or shared site: B (1.8 Å from the guest). An atom of B (2.2 Å from the guest) lies off the sites, 1.44 Å from an atom of B. An atom of B (2.2 Å from the guest) lies off the sites, 1.44 Å from an atom of B.", "guest's nearest atoms' distances, Å": {"B": [2.11, 2.11, 2.17, 2.18], "Hf": [2.65, 2.65, 2.69, 2.69, 2.69, 2.69]}, "guest's moment, μB": 0.0, "relaxation volume, Å³": 32.5, "atoms around the guest (x y z from it, Å)": "B 1.84 1.05 0.00; B -1.84 1.04 0.00; B 0.72 -2.05 0.00; B -0.72 -2.05 0.00; Hf 0.00 1.90 -1.84; Hf 0.00 1.90 1.84; Hf 1.72 -0.93 -1.84; Hf 1.72 -0.93 1.84; Hf -1.72 -0.93 1.85; Hf -1.72 -0.93 -1.85; B -1.61 2.75 0.00; B 1.61 2.75 0.00; B -3.23 0.01 0.00; B 3.23 0.01 0.00; B 1.98 -2.85 0.00; B -1.98 -2.85 0.00; B 0.00 0.00 -3.49; B 0.00 0.00 3.49", "strain energy of the fixed cell, eV": 0.45}}}, "compared": {"Hf-rich": {"lowest of these sites": {"r²SCAN": "B site", "PBEsol": "B site", "RPBE": "B site", "optB86b-vdW": "B site"}, "each route's highest saddle over the guest on its lowest site, eV": {"as an interstitial": {"r²SCAN": 10.66, "PBEsol": 10.77, "RPBE": 9.94, "optB86b-vdW": 10.41}, "by Hf vacancies": {"r²SCAN": 10.45, "PBEsol": 11.09, "RPBE": 9.56, "optB86b-vdW": 10.44}}, "lowest of these routes": {"r²SCAN": "by Hf vacancies", "PBEsol": "as an interstitial", "RPBE": "by Hf vacancies", "optB86b-vdW": "as an interstitial"}}, "B-rich": {"lowest of these sites": {"r²SCAN": "Hf site", "PBEsol": "Hf site", "RPBE": "Hf site", "optB86b-vdW": "Hf site"}, "each route's highest saddle over the guest on its lowest site, eV": {"as an interstitial": {"r²SCAN": 13.11, "PBEsol": 13.25, "RPBE": 12.49, "optB86b-vdW": 12.84}, "by Hf vacancies": {"r²SCAN": 6.47, "PBEsol": 7.1, "RPBE": 6.24, "optB86b-vdW": 6.63}}, "lowest of these routes": {"r²SCAN": "by Hf vacancies", "PBEsol": "by Hf vacancies", "RPBE": "by Hf vacancies", "optB86b-vdW": "by Hf vacancies"}}}, "notes_on_the_results": {"doubts": ["The route as an interstitial has doubts, which its own record lists.", "The route by Hf vacancies has doubts, which its own record lists."]}, "run_times": ["r²SCAN relaxation of the perfect supercell, in our DFT code (192 atoms): 156 s on 16 vCPUs (AMD EPYC).", "r²SCAN single points at the full cutoff, on the fine mesh with a search for lower electronic states, and on the coarse mesh, in our DFT code (192 atoms): 618 s on 32 vCPUs (AMD EPYC).", "single points in PBEsol, RPBE, optB86b-vdW, in our DFT code (192 atoms): 311 s on 8 vCPUs (AMD EPYC).", "relaxations of a reference crystal or molecule in each functional, in our DFT code, 8 runs (2 to 36 atoms): 8 to 49 s each on 8 vCPUs (AMD EPYC).", "a search for single sites' forms with the learned potential PET-OMat-S 1.0, which only proposes structures, 2 runs (192 atoms): 151 to 178 s each on 4 vCPUs (AMD EPYC).", "r²SCAN relaxations of one site, in our DFT code, 2 runs (192 atoms): 204 to 270 s each on 8 vCPUs (AMD EPYC 9755, Intel Xeon 6975P-C).", "r²SCAN single points at the full cutoff, on the fine mesh with a search for lower electronic states, and on the coarse mesh, in our DFT code, 8 runs (192 to 193 atoms): 42 to 53 s each on one H100.", "single points in PBEsol, RPBE, optB86b-vdW, in our DFT code, 3 runs (192 to 193 atoms): 13 to 50 s each on one H100.", "a search for forms and paths with the learned potential PET-OMat-S 1.0, which only proposes structures (193 atoms): 8,311 s on 8 vCPUs (Intel Xeon).", "a stretch of the search for the lowest path, which is many r²SCAN relaxations and elastic bands, in our DFT code (193 atoms): 1,421 s on one H100."]}